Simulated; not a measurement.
{"material": "amorphous SiO₂/largely crystalline HfO₂ with an oxide layer of 50% In and 50% Sr", "family": "dipole layers between amorphous silica and largely crystalline hafnia", "design": {"dopant": "Sr", "codopant": "In", "share": 50}, "added_cations_1e14_per_cm2": {"In": 3.63, "Sr": 3.63}, "method": "Learned potentials made this structure. NEP89 quenched the two films, and PET-MAD relaxed them, and then, with every mass set to 25 u, melted the middle of the stack at 5000 K, held it at 3200 K for 4.5 ps, cooled it to 1400 K in 9 ps and then to 100 K, and relaxed it. r²SCAN at 500 eV (PAW, Γ point, dipole correction) then relaxed it for up to 12 steps, towards 0.12 eV/Å. Atoms tagged 0 stayed where the potentials put them, and those tagged 2 moved as one body. The undoped stacks' and crystalline oxides' values were calculated beforehand in the DFT code, with the same PAW files. A threshold shift is the vacuum step of a blank, which is the same stack with a layer of HfO₂, less this stack's.", "check_against_measurements": "This method missed its check: for six elements, differences between mean shifts were 0.32 V off, where 0.25 was allowed and predicting no change gives 0.44. That supports a large change's direction, and not its size. The other quantities are unchecked. No measured shift was compared for In. Measured with Sr alone, in other stacks: the most negative of five caps of unknown dose (Kirsch et al., Applied Physics Letters, 2008), whose shifts were 0.25 to 0.6 V in size (Sivasubramani et al., VLSI Symposium 2007).", "limits": "There is no silicon channel, gate metal or fixed charge, and the layer was put at the interface by hand. The potentials have no explicit long-range electrostatics. PET-MAD's energies favour large dipoles more than r²SCAN's do, so it probably exaggerates differences between layers. The slab's free faces can set its gap. The melt's height is fixed by an assumed volume for each oxide, which the added thickness mostly repeats.", "note": "This is one small glass. Its step scatters from glass to glass by 0.6 to 1.2 V, depending on the layer, so only the mean of many is a prediction. A state's shares are as the DFT code divides it among the atoms, and another division would give other shares.", "zero_of_the_shifts": "The blank only adds HfO₂ to HfO₂, which should shift nothing, yet its vacuum step lies 0.26 ± 0.05 V from that of the stack with no layer, for an unknown cause. So the zero of these shifts is unsure by about that much, and those from the blank were mostly more negative than the measured ones.", "threshold_shift_of_all_cells_V": {"mean": -0.814, "standard_error": 0.07, "cells": 127, "mean_from_the_stack_with_no_layer": -0.549}, "r2SCAN": {"vacuum_step_hafnia_less_silica_eV": -0.582, "slab_gap_eV": 3.185, "highest_filled_state_shares": {"O": 0.94, "Si": 0.01, "Hf": 0.03, "Sr": 0.01, "In": 0.0}, "lowest_empty_state_shares": {"O": 0.57, "Si": 0.03, "Hf": 0.02, "Sr": 0.03, "In": 0.35}, "threshold_shift_V": -0.801, "largest_force_left_eV_per_angstrom": 0.079, "dopants": {"In": {"effective_coordination_number": 4.52, "oxygen_bond_angstrom": 2.103, "share_of_its_oxygens_on_Si": 0.4, "share_of_its_oxygens_on_Hf": 0.47}, "Sr": {"effective_coordination_number": 5.54, "oxygen_bond_angstrom": 2.549, "share_of_its_oxygens_on_Si": 0.35, "share_of_its_oxygens_on_Hf": 0.55}}, "Si_O_Si_bridges": 45, "oxygens_on_one_Si": 6, "O_O_bonds": 0}, "structure_from_the_learned_potentials": {"cell_angstrom": [10.5, 10.5, 29.0], "elements": "O O O O O O O O Si O Si O O O Si O Si O O Si O Si O O Si Si Si O O O Si O O O Si O Si O O O Si O O O O O O O O Si Si Si Si O Si O O O O Si O O Si O Si O Si O O O Si Si Hf O O Hf Hf O O O O Hf O O O O O Hf O Hf O O O O Hf O O Hf O Hf O Hf O O O O O O Hf O O O O Hf Hf Hf O Hf O O Hf O O O Hf O Hf O O O Hf Hf O O Hf O Hf O O O Hf O Hf O O Sr O In O Sr In O O O Sr Sr O In In O O O", "tags": "001010101101101100101000000111100101010101101000101000101111001110101011212122221212212111121121211212122211222212112122112122122122112111121211111111111111111111", "positions_angstrom": [[5.346, 7.885, 5.53], [6.791, 5.822, 5.931], [6.751, 10.192, 10.446], [0.037, 2.566, 6.746], [6.375, 7.657, 9.852], [3.437, 4.273, 8.165], [8.743, 5.399, 12.153], [1.665, 0.792, 5.778], [3.856, 9.056, 11.443], [7.707, 8.129, 12.124], [1.586, 2.216, 6.54], [7.301, 4.912, 9.992], [0.588, 9.533, 10.644], [2.336, 8.826, 7.276], [8.011, 0.004, 9.419], [2.751, 2.628, 12.26], [7.77, 0.373, 6.379], [4.191, 5.452, 5.906], [6.888, 3.039, 14.368], [1.474, 7.513, 7.753], [5.207, 2.125, 12.453], [8.383, 5.905, 6.2], [7.542, 0.557, 7.974], [5.347, 9.317, 7.726], [9.937, 8.491, 5.99], [5.214, 8.133, 8.841], [2.143, 9.734, 5.915], [1.702, 3.386, 9.948], [0.209, 7.513, 16.533], [4.083, 8.639, 9.892], [10.217, 0.278, 11.254], [5.153, 6.782, 7.926], [8.458, 3.424, 8.065], [0.611, 4.285, 12.079], [2.932, 2.97, 8.98], [3.672, 0.157, 11.552], [5.375, 6.476, 6.329], [4.776, 8.438, 12.657], [8.534, 5.994, 7.825], [2.464, 8.208, 11.774], [9.028, 3.075, 6.568], [8.138, 9.334, 14.65], [9.893, 5.006, 9.81], [8.937, 9.77, 6.08], [0.249, 6.916, 11.571], [9.098, 7.178, 5.453], [3.725, 9.862, 5.474], [1.899, 6.135, 6.973], [9.178, 0.867, 10.136], [8.52, 4.809, 8.936], [7.361, 8.623, 10.668], [2.922, 4.879, 6.734], [5.168, 9.394, 6.098], [10.449, 7.977, 7.445], [8.609, 0.189, 13.874], [0.84, 8.941, 5.211], [8.578, 8.949, 9.58], [0.56, 1.602, 11.596], [9.624, 10.185, 12.643], [1.365, 2.981, 11.476], [6.382, 10.398, 5.665], [2.355, 1.893, 7.926], [1.166, 8.03, 10.778], [4.036, 2.285, 9.98], [6.736, 2.25, 12.961], [8.192, 1.866, 5.871], [3.96, 1.764, 11.54], [2.261, 3.598, 5.942], [1.582, 7.364, 9.364], [8.988, 4.465, 5.716], [10.148, 5.389, 11.36], [7.321, 4.719, 11.616], [3.938, 2.475, 23.364], [8.996, 4.532, 19.293], [2.65, 4.228, 23.734], [5.082, 7.653, 17.503], [1.273, 4.227, 22.264], [0.151, 9.477, 21.967], [7.931, 5.97, 21.773], [7.925, 9.472, 21.773], [6.829, 2.944, 17.798], [3.935, 9.475, 23.364], [4.858, 4.316, 15.898], [5.404, 5.976, 21.966], [5.089, 7.725, 23.785], [6.615, 4.19, 20.152], [2.677, 9.475, 21.781], [5.175, 4.247, 17.845], [1.492, 7.822, 20.136], [0.302, 4.072, 18.552], [9.539, 9.811, 18.683], [7.895, 7.724, 23.725], [7.117, 0.748, 19.897], [3.998, 4.364, 19.625], [1.272, 7.728, 22.266], [6.336, 6.025, 18.045], [2.644, 0.725, 23.735], [3.019, 9.466, 19.629], [3.583, 6.057, 17.583], [3.941, 5.975, 23.362], [1.054, 0.814, 16.412], [6.524, 4.227, 22.259], [4.076, 0.652, 19.648], [10.336, 7.728, 23.789], [5.091, 4.226, 23.786], [2.647, 7.728, 23.737], [8.934, 7.418, 19.217], [1.513, 4.214, 20.19], [9.184, 9.475, 23.357], [2.681, 5.979, 21.78], [0.153, 2.478, 21.968], [5.4, 9.478, 21.969], [6.573, 9.021, 17.923], [9.186, 2.476, 23.357], [2.465, 9.946, 16.119], [0.45, 0.776, 18.3], [5.087, 0.727, 23.788], [3.078, 2.439, 19.64], [7.894, 0.728, 23.722], [10.334, 0.726, 23.786], [0.18, 7.952, 18.462], [7.618, 6.42, 14.755], [7.897, 4.229, 23.734], [4.055, 7.696, 19.526], [6.517, 0.727, 22.256], [7.927, 2.484, 21.773], [7.74, 9.299, 19.5], [0.156, 5.978, 21.973], [10.338, 4.225, 23.788], [1.594, 2.523, 18.294], [1.27, 0.727, 22.264], [9.185, 5.974, 23.36], [6.661, 7.722, 20.238], [1.098, 6.008, 18.468], [6.52, 7.727, 22.256], [1.57, 9.471, 18.132], [2.826, 6.036, 19.635], [1.498, 0.696, 20.1], [2.47, 5.706, 14.485], [2.679, 2.473, 21.782], [7.579, 5.986, 19.654], [5.401, 2.478, 21.968], [7.82, 2.651, 19.516], [9.505, 2.238, 18.404], [0.462, 4.279, 16.538], [8.78, 3.109, 15.924], [5.059, 7.628, 15.404], [3.408, 7.436, 13.971], [3.887, 9.281, 17.501], [5.467, 0.716, 17.337], [1.697, 6.031, 16.335], [6.07, 5.29, 12.441], [7.278, 0.745, 13.099], [9.283, 1.261, 14.797], [9.811, 7.605, 14.188], [2.712, 2.849, 15.641], [3.755, 0.723, 15.529], [6.623, 8.087, 13.922], [6.161, 5.01, 14.517], [1.987, 8.696, 14.69], [7.528, 3.109, 11.83], [4.066, 2.59, 17.828]]}, "structure_after_r2SCAN": {"cell_angstrom": [10.5, 10.5, 29.0], "elements": "O O O O O O O O Si O Si O O O Si O Si O O Si O Si O O Si Si Si O O O Si O O O Si O Si O O O Si O O O O O O O O Si Si Si Si O Si O O O O Si O O Si O Si O Si O O O Si Si Hf O O Hf Hf O O O O Hf O O O O O Hf O Hf O O O O Hf O O Hf O Hf O Hf O O O O O O Hf O O O O Hf Hf Hf O Hf O O Hf O O O Hf O Hf O O O Hf Hf O O Hf O Hf O O O Hf O Hf O O Sr O In O Sr In O O O Sr Sr O In In O O O", "tags": "001010101101101100101000000111100101010101101000101000101111001110101011212122221212212111121121211212122211222212112122112122122122112111121211111111111111111111", "positions_angstrom": [[5.346, 7.885, 5.53], [6.791, 5.822, 5.931], [6.708, 10.214, 10.438], [0.037, 2.566, 6.746], [6.34, 7.663, 9.893], [3.437, 4.273, 8.165], [8.707, 5.444, 12.105], [1.665, 0.792, 5.778], [3.824, 9.123, 11.351], [7.743, 8.232, 12.127], [1.586, 2.216, 6.54], [7.282, 4.867, 9.951], [0.453, 9.524, 10.741], [2.336, 8.826, 7.276], [7.981, 0.028, 9.432], [2.748, 2.707, 12.224], [7.77, 0.373, 6.379], [4.191, 5.452, 5.906], [6.602, 3.121, 14.361], [1.474, 7.513, 7.753], [5.211, 2.139, 12.307], [8.383, 5.905, 6.2], [7.542, 0.557, 7.974], [5.347, 9.317, 7.726], [9.937, 8.491, 5.99], [5.214, 8.133, 8.841], [2.143, 9.734, 5.915], [1.694, 3.427, 9.92], [-0.062, 8.017, 16.17], [4.044, 8.678, 9.816], [10.165, 0.337, 11.328], [5.153, 6.782, 7.926], [8.458, 3.424, 8.065], [0.564, 4.284, 12.071], [2.932, 2.97, 8.98], [3.56, 0.209, 11.484], [5.375, 6.476, 6.329], [4.816, 8.548, 12.502], [8.534, 5.994, 7.825], [2.447, 8.276, 11.724], [9.028, 3.075, 6.568], [8.137, 9.441, 14.697], [9.89, 5.007, 9.801], [8.937, 9.77, 6.08], [0.236, 6.918, 11.548], [9.098, 7.178, 5.453], [3.725, 9.862, 5.474], [1.899, 6.135, 6.973], [9.113, 0.889, 10.201], [8.52, 4.809, 8.936], [7.33, 8.657, 10.668], [2.922, 4.879, 6.734], [5.168, 9.394, 6.098], [10.449, 7.977, 7.445], [8.546, 0.344, 14.011], [0.84, 8.941, 5.211], [8.525, 8.968, 9.55], [0.59, 1.626, 11.54], [9.616, 10.411, 12.789], [1.358, 3.018, 11.441], [6.382, 10.398, 5.665], [2.355, 1.893, 7.926], [1.132, 8.06, 10.78], [4.032, 2.295, 9.948], [6.653, 2.297, 12.969], [8.192, 1.866, 5.871], [3.914, 1.791, 11.501], [2.261, 3.598, 5.942], [1.555, 7.403, 9.366], [8.988, 4.465, 5.716], [10.13, 5.403, 11.345], [7.3, 4.726, 11.568], [3.741, 3.106, 22.937], [8.869, 5.139, 18.934], [2.452, 4.859, 23.307], [4.993, 8.308, 17.38], [1.075, 4.857, 21.837], [-0.047, 10.108, 21.541], [7.733, 6.601, 21.347], [7.728, 10.102, 21.346], [6.769, 3.6, 17.368], [3.738, 10.106, 22.938], [4.603, 4.857, 15.658], [5.206, 6.606, 21.54], [4.892, 8.356, 23.358], [6.436, 4.805, 19.696], [2.479, 10.106, 21.355], [5.066, 4.818, 17.6], [1.309, 8.454, 19.718], [0.156, 4.67, 18.135], [9.418, 10.443, 18.225], [7.697, 8.354, 23.299], [7.012, 1.387, 19.467], [3.801, 4.979, 19.236], [1.075, 8.358, 21.839], [6.208, 6.62, 17.674], [2.447, 1.356, 23.309], [2.846, 10.129, 19.245], [3.412, 6.757, 17.248], [3.743, 6.606, 22.935], [1.1, 1.391, 15.921], [6.326, 4.857, 21.832], [3.887, 1.273, 19.474], [10.138, 8.358, 23.362], [4.894, 4.856, 23.36], [2.449, 8.359, 23.311], [8.808, 8.074, 18.899], [1.333, 4.815, 19.774], [8.986, 10.106, 22.93], [2.483, 6.61, 21.354], [-0.044, 3.108, 21.541], [5.202, 10.108, 21.542], [6.514, 9.694, 17.499], [8.988, 3.107, 22.931], [2.508, 10.485, 15.751], [0.331, 1.38, 17.762], [4.889, 1.357, 23.362], [2.912, 3.022, 19.247], [7.696, 1.358, 23.295], [10.136, 1.357, 23.359], [0.011, 8.591, 18.044], [7.512, 6.499, 14.562], [7.699, 4.859, 23.308], [3.876, 8.334, 19.215], [6.319, 1.358, 21.83], [7.73, 3.115, 21.347], [7.633, 9.944, 19.09], [-0.042, 6.609, 21.546], [10.14, 4.855, 23.361], [1.493, 3.151, 17.802], [1.073, 1.357, 21.837], [8.988, 6.605, 22.933], [6.474, 8.354, 19.773], [0.918, 6.618, 18.088], [6.322, 8.358, 21.829], [1.452, 10.057, 17.664], [2.627, 6.668, 19.238], [1.296, 1.325, 19.616], [2.329, 5.986, 14.213], [2.481, 3.104, 21.355], [7.474, 6.618, 19.254], [5.203, 3.108, 21.542], [7.708, 3.277, 19.105], [9.398, 2.855, 17.983], [0.272, 4.918, 16.128], [8.694, 3.674, 15.584], [5.012, 8.137, 15.273], [3.464, 7.62, 13.877], [3.86, 10.021, 17.227], [5.57, 1.384, 16.627], [1.559, 6.685, 15.99], [5.983, 5.302, 12.246], [7.197, 0.802, 13.186], [9.008, 1.483, 14.986], [9.64, 7.69, 13.927], [2.573, 3.403, 15.316], [3.752, 1.24, 15.017], [6.59, 8.313, 13.92], [5.996, 5.164, 14.298], [2.083, 8.876, 14.681], [7.568, 3.148, 11.92], [4.068, 3.075, 17.55]]}, "run_times": ["melt and quench of 2 cells with the learned potential PET-MAD, 64 runs (162 atoms): 3,182 to 5,678 s each on 4 vCPUs (AMD EPYC, Intel Xeon).", "r²SCAN relaxation, 128 runs (162 atoms): 132 to 921 s each on 16 vCPUs (AMD EPYC, Intel Xeon).", "HSE06 single point, 4 runs (162 atoms): 503 to 770 s each on 16 vCPUs (AMD EPYC)."]}